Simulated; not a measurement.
{"material": "amorphous SiO₂/largely crystalline HfO₂ with an oxide layer of Ho, at 3.6×10¹⁴ cations/cm²", "family": "thinner and thicker dipole layers between amorphous silica and largely crystalline hafnia", "design": {"dopant": "Ho", "codopant": null, "share": 50, "cations": 4}, "added_cations_1e14_per_cm2": {"Ho": 3.63}, "method": "Learned potentials made this structure. NEP89 quenched the two films, and PET-MAD relaxed them, and then, with every mass set to 25 u, melted the middle of the stack at 5000 K, held it at 3200 K for 4.5 ps, cooled it to 1400 K in 9 ps and then to 100 K, and relaxed it. r²SCAN in our DFT code at 500 eV (PAW, Γ point, dipole correction) then relaxed it for up to 12 steps, towards 0.12 eV/Å. Atoms tagged 0 stayed where the potentials put them, and those tagged 2 moved as one body. The undoped stacks' and crystalline oxides' values were calculated beforehand in our DFT code, with the same PAW files. A threshold shift is the vacuum step of a blank, which is the same stack with a layer of HfO₂, less this stack's. The learned potential is poor for open 4f shells, so it melted Y in place of Ho, and only the DFT relaxation tells the two apart. There Ho is trivalent, with its 4f electrons held in the core, so their levels are left out of the gap. The blank's layer has as many cations as this one. What HSE06 adds to the blank is taken from a blank with eight. No cell was tested for whether bonds still join the silica to the hafnia.", "check_against_measurements": "At this dose the method failed its check. With La, Al and Y, mean shifts from the blank were 0.165 V off, where predicting no shift gives 0.166, though the three came out in the measured order. From the stack with no layer, which wasn't the check's zero, they were 0.05 V off. The measured values were interpolated or scaled from other doses, and the other elements and quantities are unchecked at this one. No measured shift was compared for Ho.", "limits": "There is no silicon channel, gate metal or fixed charge, and the layer was put at the interface by hand. The potentials have no explicit long-range electrostatics. PET-MAD's energies favour large dipoles more than r²SCAN's do, so it probably exaggerates differences between layers. The slab's free faces can set its gap. The melt's height is fixed by an assumed volume for each oxide, which the added thickness mostly repeats.", "note": "This is one small glass. Its step scatters from glass to glass by 0.6 to 1.2 V, depending on the layer, so only the mean of many is a prediction. A state's shares are as our DFT code divides it among the atoms, and another division would give other shares.", "caution": "Some of these results are doubtful; see the notes after them.", "zero_of_the_shifts": "The blank only adds HfO₂ to HfO₂, which should shift nothing, yet its vacuum step lies 0.21 ± 0.05 V from that of the stack with no layer, for an unknown cause. So the zero of these shifts is unsure by about that much, and those from the blank were mostly more negative than the measured ones. This layer's mean shift is negative from the blank and positive from the stack with no layer, so the calculation doesn't show which way it moves a threshold.", "threshold_shift_of_all_cells_V": {"mean": -0.063, "standard_error": 0.062, "cells": 128, "mean_from_the_stack_with_no_layer": 0.15}, "r2SCAN": {"vacuum_step_hafnia_less_silica_eV": -2.147, "slab_gap_eV": 3.797, "highest_filled_state_shares": {"Si": 0.04, "O": 0.95, "Hf": 0.0, "Ho": 0.01}, "lowest_empty_state_shares": {"Si": 0.0, "O": 0.42, "Hf": 0.58, "Ho": 0.0}, "threshold_shift_V": 0.454, "largest_force_left_eV_per_angstrom": 0.067, "dopants": {"Ho": {"effective_coordination_number": 4.2, "oxygen_bond_angstrom": 2.183, "share_of_its_oxygens_on_Si": 0.57, "share_of_its_oxygens_on_Hf": 0.64}}, "Si_O_Si_bridges": 40, "oxygens_on_one_Si": 16, "O_O_bonds": 0}, "structure_from_the_learned_potentials": {"cell_angstrom": [10.5, 10.5, 28.0], "elements": "Si Si O O O Si O Si Si O O Si O O Si O O O O O O Si O O Si Si Si Si O O O Si O O O O Si O Si O O O O O Si O O O Si O O Si O Si O O Si O O O Si O Si O O O O O Si O Si O Hf O Hf O O O O O O O O O Hf Hf Hf Hf O O O O O O O Hf Hf Hf O O O O O Hf Hf O O O O Hf O Hf O O O Hf O Hf Hf O Hf O O Hf O O O O Hf Hf Hf O Hf O O O O O Hf O Hf O O O Ho O Ho O O Ho O Ho O O", "tags": "1101001110111000010010110100001001100010000000110111110001011111001110111111111111212121212221121122212222212222121221221212122121211121211112221111111111", "positions_angstrom": [[7.199, 5.038, 12.879], [5.804, 7.544, 9.566], [6.332, 1.3, 5.227], [8.986, 1.315, 13.244], [5.314, 8.679, 8.434], [4.929, 1.329, 6.08], [7.699, 1.387, 17.443], [8.208, 3.591, 10.556], [7.535, 7.256, 14.504], [9.841, 3.925, 6.954], [7.829, 2.055, 10.916], [3.289, 8.787, 16.385], [1.781, 2.987, 11.283], [1.359, 10.039, 5.473], [8.41, 9.022, 7.421], [3.289, 8.158, 5.654], [5.456, 6.79, 6.45], [7.222, 4.587, 11.358], [3.045, 9.826, 7.666], [9.927, 9.384, 6.992], [4.542, 6.654, 10.077], [8.284, 3.799, 7.416], [3.072, 0.94, 12.382], [5.772, 4.952, 13.598], [10.483, 0.13, 6.119], [7.961, 4.431, 15.445], [7.74, 1.018, 6.001], [6.879, 6.454, 7.145], [4.402, 2.863, 6.161], [0.426, 1.409, 6.989], [0.228, 9.78, 14.568], [3.821, 6.833, 6.433], [3.861, 0.31, 5.39], [3.593, 6.257, 13.405], [7.753, 6.551, 13.057], [8.003, 7.577, 6.816], [0.567, 2.962, 7.38], [3.082, 6.84, 7.911], [0.372, 2.744, 10.557], [7.867, 2.301, 6.988], [8.279, 9.181, 9.013], [9.19, 0.723, 5.248], [6.716, 6.516, 8.764], [3.444, 5.372, 5.806], [4.472, 10.071, 8.44], [1.948, 3.514, 6.806], [3.884, 4.375, 15.412], [4.023, 10.472, 9.978], [2.856, 9.693, 6.036], [6.033, 7.821, 14.533], [8.361, 9.99, 11.504], [3.385, 5.841, 9.162], [6.778, 8.068, 10.755], [4.181, 4.803, 13.861], [8.104, 3.951, 9.007], [0.556, 2.949, 8.998], [3.469, 4.04, 6.756], [7.841, 6.082, 15.652], [7.447, 10.14, 6.783], [10.191, 7.687, 17.301], [8.854, 1.013, 11.68], [8.681, 8.339, 14.821], [2.581, 2.513, 12.577], [10.306, 1.264, 10.935], [3.98, 4.497, 8.261], [5.157, 0.792, 7.614], [2.129, 5.773, 10.143], [2.626, 8.849, 11.816], [3.636, 10.106, 11.516], [7.414, 4.981, 6.72], [8.33, 8.664, 10.554], [9.615, 7.759, 10.841], [7.879, 3.407, 18.124], [8.81, 5.461, 18.35], [4.419, 8.097, 13.444], [3.738, 3.592, 12.858], [4.129, 9.929, 17.161], [1.682, 9.017, 16.55], [6.731, 3.789, 16.298], [1.06, 1.672, 16.477], [5.858, 0.287, 18.962], [9.097, 8.448, 19.248], [2.378, 9.561, 22.765], [6.066, 3.298, 18.933], [2.376, 2.877, 21.239], [0.745, 1.9, 18.484], [5.875, 8.126, 21.245], [7.495, 7.154, 18.294], [4.126, 6.723, 20.759], [2.577, 2.508, 19.145], [9.378, 9.558, 22.769], [7.626, 9.245, 20.952], [2.375, 1.501, 22.712], [9.193, 3.721, 16.202], [3.838, 7.353, 16.704], [4.128, 0.212, 22.336], [0.198, 7.825, 15.21], [0.636, 9.066, 18.487], [2.376, 6.752, 22.714], [0.626, 9.245, 20.949], [0.629, 6.724, 20.758], [5.96, 5.852, 17.834], [0.626, 3.995, 20.946], [5.876, 2.878, 21.239], [7.627, 0.211, 22.338], [2.374, 4.31, 22.766], [7.625, 6.725, 20.758], [0.82, 3.942, 17.861], [4.125, 1.474, 20.755], [7.627, 5.461, 22.338], [0.629, 1.473, 20.753], [9.377, 2.877, 21.239], [9.414, 2.711, 19.155], [5.878, 4.306, 22.768], [5.866, 7.933, 19.197], [4.126, 5.461, 22.34], [7.628, 1.473, 20.754], [4.843, 4.03, 17.254], [0.627, 5.461, 22.337], [9.377, 6.748, 22.712], [7.922, 10.362, 18.957], [4.127, 3.995, 20.951], [2.239, 7.772, 19.043], [9.377, 8.127, 21.243], [3.482, 5.016, 18.273], [4.13, 9.248, 20.948], [9.376, 1.497, 22.708], [7.346, 9.168, 17.406], [2.378, 8.128, 21.242], [5.98, 0.39, 16.78], [0.627, 0.212, 22.335], [2.012, 0.085, 18.727], [4.173, 6.794, 18.608], [3.416, 9.182, 14.783], [5.876, 9.555, 22.773], [4.559, 1.952, 17.126], [9.377, 4.308, 22.766], [9.915, 0.206, 18.401], [3.845, 0.915, 18.791], [1.66, 2.457, 13.919], [0.309, 5.809, 18.093], [5.878, 1.495, 22.706], [7.627, 3.995, 20.949], [5.874, 6.746, 22.714], [1.878, 0.459, 14.847], [0.799, 5.887, 16.158], [0.916, 3.765, 15.656], [9.751, 3.832, 11.058], [4.961, 9.581, 12.286], [8.677, 0.158, 14.918], [8.119, 4.118, 13.871], [1.092, 7.189, 11.492], [6.566, 0.269, 14.992], [0.65, 6.937, 13.584]]}, "structure_after_r2SCAN": {"cell_angstrom": [10.5, 10.5, 28.0], "elements": "Si Si O O O Si O Si Si O O Si O O Si O O O O O O Si O O Si Si Si Si O O O Si O O O O Si O Si O O O O O Si O O O Si O O Si O Si O O Si O O O Si O Si O O O O O Si O Si O Hf O Hf O O O O O O O O O Hf Hf Hf Hf O O O O O O O Hf Hf Hf O O O O O Hf Hf O O O O Hf O Hf O O O Hf O Hf Hf O Hf O O Hf O O O O Hf Hf Hf O Hf O O O O O Hf O Hf O O O Ho O Ho O O Ho O Ho O O", "tags": "1101001110111000010010110100001001100010000000110111110001011111001110111111111111212121212221121122212222212222121221221212122121211121211112221111111111", "positions_angstrom": [[7.199, 4.961, 12.823], [5.8, 7.543, 9.559], [6.332, 1.3, 5.227], [8.991, 1.299, 13.233], [5.314, 8.679, 8.434], [4.929, 1.329, 6.08], [7.69, 1.226, 17.286], [8.219, 3.524, 10.533], [7.486, 7.19, 14.429], [9.841, 3.925, 6.954], [7.875, 1.973, 10.856], [3.241, 8.658, 16.251], [1.812, 2.952, 11.251], [1.359, 10.039, 5.473], [8.41, 9.022, 7.421], [3.289, 8.158, 5.654], [5.456, 6.79, 6.45], [7.188, 4.485, 11.318], [3.045, 9.826, 7.666], [9.927, 9.384, 6.992], [4.54, 6.651, 10.075], [8.284, 3.799, 7.416], [3.035, 0.836, 12.364], [5.806, 4.821, 13.598], [10.483, 0.13, 6.119], [7.982, 4.352, 15.355], [7.74, 1.018, 6.001], [6.879, 6.454, 7.145], [4.402, 2.863, 6.161], [0.426, 1.409, 6.989], [0.197, 9.7, 14.497], [3.821, 6.833, 6.433], [3.861, 0.31, 5.39], [3.618, 6.118, 13.29], [7.703, 6.492, 12.98], [8.003, 7.577, 6.816], [0.567, 2.962, 7.38], [3.082, 6.84, 7.911], [0.39, 2.711, 10.55], [7.867, 2.301, 6.988], [8.279, 9.181, 9.013], [9.19, 0.723, 5.248], [6.716, 6.516, 8.764], [3.444, 5.372, 5.806], [4.472, 10.071, 8.44], [1.948, 3.514, 6.806], [3.856, 4.263, 15.317], [4.017, 10.475, 9.965], [2.856, 9.693, 6.036], [5.97, 7.711, 14.474], [8.42, 9.935, 11.523], [3.388, 5.834, 9.154], [6.771, 8.064, 10.751], [4.204, 4.684, 13.778], [8.104, 3.951, 9.007], [0.556, 2.949, 8.998], [3.469, 4.04, 6.756], [7.838, 6.011, 15.579], [7.447, 10.14, 6.783], [10.138, 7.548, 17.182], [8.895, 0.966, 11.67], [8.64, 8.272, 14.722], [2.604, 2.427, 12.527], [10.359, 1.22, 10.948], [3.98, 4.497, 8.261], [5.157, 0.792, 7.614], [2.127, 5.74, 10.121], [2.652, 8.757, 11.74], [3.642, 10.041, 11.48], [7.414, 4.981, 6.72], [8.328, 8.634, 10.542], [9.59, 7.691, 10.793], [7.872, 3.243, 17.992], [8.777, 5.312, 18.228], [4.39, 7.982, 13.317], [3.814, 3.445, 12.79], [4.074, 9.825, 16.995], [1.636, 8.876, 16.446], [6.745, 3.685, 16.18], [1.041, 1.531, 16.364], [5.833, 0.142, 18.819], [9.056, 8.3, 19.13], [2.35, 9.383, 22.642], [6.06, 3.154, 18.802], [2.348, 2.699, 21.117], [0.719, 1.753, 18.354], [5.848, 7.948, 21.122], [7.471, 7.003, 18.124], [4.098, 6.544, 20.636], [2.553, 2.359, 19.023], [9.35, 9.379, 22.647], [7.598, 9.066, 20.83], [2.348, 1.322, 22.589], [9.202, 3.608, 16.102], [3.788, 7.23, 16.598], [4.1, 0.033, 22.214], [0.157, 7.734, 15.102], [0.61, 8.928, 18.374], [2.349, 6.573, 22.592], [0.599, 9.066, 20.826], [0.601, 6.545, 20.635], [5.92, 5.731, 17.668], [0.598, 3.816, 20.824], [5.848, 2.699, 21.117], [7.6, 0.032, 22.215], [2.346, 4.131, 22.643], [7.597, 6.546, 20.636], [0.796, 3.803, 17.757], [4.097, 1.295, 20.633], [7.599, 5.282, 22.215], [0.601, 1.294, 20.631], [9.349, 2.698, 21.116], [9.388, 2.543, 19.034], [5.85, 4.127, 22.646], [5.856, 7.774, 19.076], [4.098, 5.283, 22.218], [7.6, 1.294, 20.632], [4.842, 3.903, 17.124], [0.599, 5.282, 22.214], [9.349, 6.569, 22.59], [7.888, 10.202, 18.818], [4.099, 3.817, 20.829], [2.202, 7.612, 18.934], [9.349, 7.948, 21.121], [3.477, 4.866, 18.157], [4.102, 9.069, 20.825], [9.349, 1.318, 22.585], [7.314, 9.015, 17.276], [2.35, 7.949, 21.12], [5.948, 0.252, 16.629], [0.6, 0.033, 22.213], [1.992, -0.07, 18.622], [4.152, 6.646, 18.478], [3.342, 9.036, 14.649], [5.848, 9.377, 22.651], [4.546, 1.828, 16.994], [9.349, 4.129, 22.644], [9.888, 0.051, 18.252], [3.82, 0.782, 18.648], [1.684, 2.379, 13.867], [0.282, 5.676, 17.953], [5.85, 1.317, 22.584], [7.599, 3.817, 20.827], [5.846, 6.568, 22.592], [1.863, 0.352, 14.731], [0.753, 5.749, 16.026], [0.905, 3.635, 15.568], [9.752, 3.774, 11.067], [4.964, 9.522, 12.248], [8.672, 0.082, 14.852], [8.188, 4.085, 13.782], [1.072, 7.164, 11.391], [6.562, 0.138, 14.862], [0.668, 6.908, 13.471]]}, "notes_on_the_results": {"known_limit": "Where our DFT code holds a lanthanide's 4f shell in the core, it uses pslibrary's PAW files with an added f projector. That projector was set by agreement with VASP, so a repeat in VASP isn't wholly independent. "}, "run_times": ["melt and quench of 2 cells with the learned potential PET-MAD, 64 runs (154 atoms): 1,901 to 5,498 s each on 4 vCPUs (AMD EPYC, Intel Xeon).", "r²SCAN relaxation in our DFT code, 128 runs (154 atoms): 103 to 530 s each on 16 vCPUs (AMD EPYC, Intel Xeon).", "HSE06 single point in our DFT code, 4 runs (154 atoms): 610 to 1,066 s each on 16 vCPUs (AMD EPYC, Intel Xeon)."]}